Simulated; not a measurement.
{"formula": "SnGe2Te2Se", "space_group": "Cmc2_1", "property": "band gap", "method": {"name": "HSE06, without phonons or spin–orbit coupling, but for the values that name the coupling", "program": "dft", "known_error": "In our tests on 27 semiconductors to which it gave under 1 eV, HSE06 missed the measured gap by 0.2 eV on average."}, "notes": ["HSE06's band edges were sought on its k-mesh, at points where the ground state's bands lie at or near their edges, and where its own levels pointed to a narrower gap. So a place that symmetry doesn't fix is usually taken from those bands, and is only rough.", "The change that spin–orbit coupling makes to the gap is from HSE06 made self-consistent with it.", "Coordinates of k are in the reciprocal axes of the conventional cell."], "structure": {"cell": {"a": 11.629, "b": 11.333, "c": 6.115}, "sites": [["Sn", "4a", 0, 0.1656, 0], ["Ge", "8b", 0.1623, 0.3202, 0.4842], ["Te", "8b", 0.1735, 0.3507, 0.9551], ["Se", "4a", 0, 0.1726, 0.466]], "relaxed_in": "r²SCAN+rVV10", "starting_structure": "a calculated one from the Alexandria database"}, "values": {"band_gap_eV": 0.83, "gap_type": "indirect", "valence_top_at": "near k = (0.58, 0, 0)", "conduction_bottom_at": "near k = (0.93, 0, 0.01)", "least_direct_gap_eV": 1.01, "least_direct_gap_at": "near k = (0.8, 0, 0)", "band_gap_with_spin_orbit_eV": 0.79, "least_direct_gap_with_spin_orbit_eV": 0.95}, "ground_state": {"method": "r²SCAN+rVV10", "program": "dft", "energy_above_hull_meV_per_atom": 147, "band_gap_eV": 0.45, "band_gap_with_spin_orbit_eV": 0.42, "magnetic_order": "none"}, "notes_on_the_results": {"notes": ["At their nearest, the two edges' k-points lie 0.19 Å⁻¹ apart."]}, "run_times": {"this_property": ["HSE06 single point with band energies (12 atoms, 54 k-points, bands at 8 k-points): 36 s on 32 vCPUs (AMD EPYC).", "HSE06 single point with band energies (12 atoms, 8 k-points, bands at 3 k-points): 24 s on 16 vCPUs (AMD EPYC).", "HSE06+SOC single point with band energies (12 atoms, 8 k-points, bands at 3 k-points): 2.1 min on 32 vCPUs (AMD EPYC).", "Together these used 92 vCPU-minutes."]}}